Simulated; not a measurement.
{"formula": "BaLaAuSeS2", "space_group": "Cmcm", "property": "Bader charges", "method": {"name": "r²SCAN+rVV10, with Bader's analysis of the density", "program": "our DFT code", "known_error": "In our tests on over 100 crystals, our DFT code's and VASP's mean charges of an element differed by 0.01 e in the median, and by about 0.3 e at most, in perchlorates, where our DFT code's match a calculation with all the electrons."}, "notes": ["A Bader charge is not an oxidation state: in a salt it's usually smaller, and in an alloy it also counts how the atoms share the space.", "Our own script averages the atoms' charges, and gives any maximum of the density on a bond between two like atoms of a non-metal or metalloid to those atoms.", "The values leave out spin–orbit coupling.", "The remaining notes are on the crystal's structure and ground state.", "The gap in r²SCAN+rVV10 is typically 20 to 30% too narrow, by our tests."], "values": {"mean_charges_e": {"Ba": 1.49, "La": 1.87, "Au": -0.16, "Se": -0.96, "S": -1.12}, "mean_basin_volumes_Å3": {"Ba": 26.9, "La": 20.7, "Au": 23.2, "Se": 29.5, "S": 30.5}}, "structure": {"cell": {"a": 4.231, "b": 13.939, "c": 10.941}, "sites": [["Ba", "4c", 0, 0.2414, 0.25], ["La", "4a", 0, 0, 0], ["Au", "4c", 0, 0.5334, 0.25], ["Se", "4c", 0, 0.9139, 0.25], ["S", "8f", 0, 0.3636, 0.5637]], "relaxed_in": "r²SCAN+rVV10", "starting_structure": "a calculated one from the Open Quantum Materials Database"}, "ground_state": {"method": "r²SCAN+rVV10", "program": "our DFT code", "energy_above_hull_meV_per_atom": 44, "magnetic_order": "none"}, "run_times": {"this_property": ["Our DFT code, r²SCAN+rVV10 single point with Bader charges (12 atoms, 144 k-points): 27 s on 4 vCPUs (AMD EPYC)."]}}